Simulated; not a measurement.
{"formula": "LiTlMoO4", "space_group": "Cm", "property": "orbital make-up of the electronic states", "method": {"name": "r²SCAN, with Löwdin's projections of the states", "program": "our DFT code", "known_error": "In our tests on 61 crystals, our DFT code and VASP agreed within 0.05 eV on a centre and 1 point on a share nine times in ten, but another choice of orbitals often changes a share by 10 to 60% of itself, and typically moves a centre by 0.1 eV, or by 0.3 for an early metal's d and 0.7 for a metal's p."}, "notes": ["Our DFT code projects the states on free atoms' orbitals, made orthogonal by Löwdin's method, and our own script averages over energy, so counts and shares are approximate.", "A shell's centre is the mean energy of the middle 80% of its filled states, over all its element's atoms, and its marks are the means around their 10% and 90% points. Its count includes its share of the bonds, so a formally empty shell has one too.", "What a shell has below the lowest energy that is counted, as in the 2s bands of N, O and F, is left out, so its count can be short.", "Energies are from the valence-band top, and states are counted down to −12 eV, or −17 for Tl 6s. A shell may have gaps between its marks, so its centre is a mean and needn't be a level. Weight in a distant band can pull a mark far out, and the centre too.", "The shares of the highest filled and the lowest empty state are means over any states that are degenerate with them. Those within 0.3 eV can differ, since a flatter band nearby can outweigh that state.", "The rest of the states lies in shells that aren't named, such as most elements' outer s, or in no orbital, as between the atoms. Most metals' empty p shells aren't projected on, so their neighbours' counts and shares take in part of that weight.", "These states are calculated without spin–orbit coupling, which would split Tl 6p.", "The remaining notes are on the crystal's structure and ground state.", "In a wide-gap oxide of Ti, V, Nb, Ta, Mo or W, the gap in r²SCAN is typically 0 to 15% below the measured edge of absorption, by our tests.", "With spin–orbit coupling a gap in r²SCAN is usually too narrow, so it needn't be nearer the real one than the gap without."], "structure": {"cell": {"a": 9.497, "b": 5.845, "c": 5.339, "beta": 122.35}, "sites": [["Li", "2a", 0, 0, 0], ["Tl", "2a", 0.2541, 0, 0.7334], ["Mo", "2a", 0.7519, 0, 0.2561], ["O", "2a", 0.7868, 0, 0.9636], ["O", "2a", 0.9468, 0, 0.5992], ["O", "4b", 0.138, 0.2522, 0.2313]], "relaxed_in": "r²SCAN", "starting_structure": "a calculated one from the Open Quantum Materials Database"}, "values": {"filled_shells": {"Tl 6s": {"electrons_per_atom": 1.9, "centre_eV": -2.33, "lower_mark_eV": -4.8, "upper_mark_eV": -0.2}, "Tl 6p": {"electrons_per_atom": 0.5, "centre_eV": -2.36, "lower_mark_eV": -4.1, "upper_mark_eV": -0.6}, "Mo 4d": {"electrons_per_atom": 3.4, "centre_eV": -3.77, "lower_mark_eV": -4.5, "upper_mark_eV": -2.9}, "O 2p": {"electrons_per_atom": 4.8, "centre_eV": -2.08, "lower_mark_eV": -4.1, "upper_mark_eV": -0.7}}, "shares_within_0.3_eV_of_the_valence_band_top_percent": {"O 2p": 60, "Tl 6s": 32, "Tl 6p": 2, "Mo 4d": 2, "the rest": 3}, "shares_within_0.3_eV_of_the_conduction_band_bottom_percent": {"Mo 4d": 51, "O 2p": 25, "Tl 6p": 19, "the rest": 5}, "shares_of_the_highest_filled_state_percent": {"O 2p": 60, "Tl 6s": 33, "Mo 4d": 3, "Tl 6p": 1, "the rest": 3}, "shares_of_the_lowest_empty_state_percent": {"Mo 4d": 53, "Tl 6p": 23, "O 2p": 21, "the rest": 3}}, "ground_state": {"method": "r²SCAN", "program": "our DFT code", "energy_above_hull_meV_per_atom": 1, "magnetic_order": "none"}, "notes_on_the_results": {"notes": ["The remaining notes are on the crystal's structure and ground state.", "The crystal's relaxation began in space group Cc with 14 atoms in the primitive cell, and ended within 0.03 Å of the higher symmetry of space group Cm."]}, "run_times": {"this_property": ["Our DFT code, r²SCAN single point with density of states (7 atoms, 6×6×6 k-mesh, 12×12×12 k-mesh for the density of states): 21 s on 16 vCPUs (AMD EPYC)."]}}